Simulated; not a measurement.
{"series": "In in place of Zn at the dislocations of ZnS", "what_changes": "the dislocation", "about": "These values are gathered from the members' own records, and the series may have further members that aren't given here. A pair of members is compared in the methods that have both. The methods disagree on it if two put it in opposite orders, each by more than any stated margin, and it's otherwise too close to tell if one is within that margin. Signs are counted likewise. A percentage is null where the mean size is within the margin. Agreement between methods doesn't show that they're right.", "quantities": [{"quantity": "the binding energy at the best place found, with the Fermi level at mid-gap unless a note says otherwise, in eV (positive for attraction)", "methods_and_checks": ["Plane-wave PAW DFT, on periodic arrays of dislocations 1 to 4 nm apart. r²SCAN relaxed the structures, and the other methods are single points. This kind of calculation missed its small check against measurements. In Si, r²SCAN binds neutral O 44% and neutral B 90% more strongly than measured, and neutral Au 53% more weakly, though measurements average over sites. A weaker check of sites, mostly against images of nitride alloys, passed with 9 of 10: in eight cases in GaN, AlN and diamond (four from one experiment) r²SCAN puts the solute on the observed side of the core, as its size alone would, and in GaN it picks the dislocation that gathers more Al, but not the one that gathers more Mg. Binding energies in other hosts, and the charge levels, are unchecked."], "members": [{"member": "30° Shockley partial (S core)", "note": "Its charge is +1 at the core and +1 in the perfect crystal. Its record lists doubts."}, {"member": "30° Shockley partial (Zn core)", "note": "Its charge is −1 at the core and +1 in the perfect crystal. Its record lists doubts.", "HSE06": -0.08, "dielectric-dependent r²SCAN hybrid": 0.05}, {"member": "perfect screw dislocation (shuffle set)", "note": "Its charge is +1 at the core and +1 in the perfect crystal.", "HSE06": 0.2, "dielectric-dependent r²SCAN hybrid": 0.23}]}]}